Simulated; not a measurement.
{"material": "amorphous SiO₂/largely crystalline HfO₂ with an oxide layer of 75% Al and 25% Ce", "family": "dipole layers between amorphous silica and largely crystalline hafnia", "design": {"dopant": "Al", "codopant": "Ce", "share": 25}, "added_cations_1e14_per_cm2": {"Al": 5.44, "Ce": 1.81}, "method": "Learned potentials made this structure. NEP89 quenched the two films, and PET-MAD relaxed them, and then, with every mass set to 25 u, melted the middle of the stack at 5000 K, held it at 3200 K for 4.5 ps, cooled it to 1400 K in 9 ps and then to 100 K, and relaxed it. r²SCAN at 500 eV (PAW, Γ point, dipole correction) then relaxed it for up to 12 steps, towards 0.12 eV/Å. Atoms tagged 0 stayed where the potentials put them, and those tagged 2 moved as one body. The undoped stacks' and crystalline oxides' values were calculated beforehand in the DFT code, with the same PAW files. A threshold shift is the vacuum step of a blank, which is the same stack with a layer of HfO₂, less this stack's.", "check_against_measurements": "This method missed its check: for six elements, differences between mean shifts were 0.32 V off, where 0.25 was allowed and predicting no change gives 0.44. That supports a large change's direction, and not its size. The other quantities are unchecked. Measured with Al alone, in other stacks: +40 mV for each 10¹⁴/cm² (Suarez-Segovia et al., IEEE Electron Device Letters), and +0.12 V for 0.56 nm of its oxide (Zheng et al., IEEE Transactions on Electron Devices, 2022). No measured shift was compared for Ce.", "limits": "There is no silicon channel, gate metal or fixed charge, and the layer was put at the interface by hand. The potentials have no explicit long-range electrostatics. PET-MAD's energies favour large dipoles more than r²SCAN's do, so it probably exaggerates differences between layers. The slab's free faces can set its gap. The melt's height is fixed by an assumed volume for each oxide, which the added thickness mostly repeats.", "note": "This is one small glass. Its step scatters from glass to glass by 0.6 to 1.2 V, depending on the layer, so only the mean of many is a prediction. A state's shares are as the DFT code divides it among the atoms, and another division would give other shares.", "zero_of_the_shifts": "The blank only adds HfO₂ to HfO₂, which should shift nothing, yet its vacuum step lies 0.26 ± 0.05 V from that of the stack with no layer, for an unknown cause. So the zero of these shifts is unsure by about that much, and those from the blank were mostly more negative than the measured ones. This layer's mean shift is negative from the blank and positive from the stack with no layer, so the calculation doesn't show which way it moves a threshold.", "threshold_shift_of_all_cells_V": {"mean": -0.021, "standard_error": 0.073, "cells": 122, "mean_from_the_stack_with_no_layer": 0.248}, "r2SCAN": {"vacuum_step_hafnia_less_silica_eV": -1.839, "slab_gap_eV": 1.044, "highest_filled_state_shares": {"Si": 0.0, "O": 0.95, "Hf": 0.03, "Ce": 0.0, "Al": 0.02}, "lowest_empty_state_shares": {"Si": 0.0, "O": 0.04, "Hf": 0.0, "Ce": 0.96, "Al": 0.0}, "threshold_shift_V": 0.878, "largest_force_left_eV_per_angstrom": 0.068, "dopants": {"Al": {"effective_coordination_number": 3.9, "oxygen_bond_angstrom": 1.767, "share_of_its_oxygens_on_Si": 0.5, "share_of_its_oxygens_on_Hf": 0.28}, "Ce": {"effective_coordination_number": 4.5, "oxygen_bond_angstrom": 2.201, "share_of_its_oxygens_on_Si": 0.6, "share_of_its_oxygens_on_Hf": 0.3}}, "Si_O_Si_bridges": 40, "oxygens_on_one_Si": 16, "O_O_bonds": 0}, "structure_from_the_learned_potentials": {"cell_angstrom": [10.5, 10.5, 29.0], "elements": "Si O Si O O Si Si O Si O O O O Si O Si O O O O Si O Si O O Si Si Si O O O O Si O O Si O O O Si O O O Si O Si O O O O O O O Si Si O O O O O O O Si Si Si O Si O O Si O O Hf Hf Hf Hf Hf O O O Hf Hf O Hf Hf O O O O O O Hf O O O O O O Hf Hf O Hf O O O O O O Hf O O O Hf O Hf O Hf Hf O O O O O Hf O Hf O O O O O Hf Hf O Hf Hf O O O O O O O O O Ce Al Al O O O Ce Al Al O O O O O O O Al Al O O", "tags": "111100101001000000000101111000010101001010100010101100110001111111110011222122222111221121121212111112121112121222121121221212121221122121112122111111111111111111111", "positions_angstrom": [[7.477, 4.85, 9.195], [5.204, 2.104, 11.805], [0.995, 2.516, 11.991], [0.695, 8.384, 12.407], [0.617, 8.298, 5.845], [5.634, 7.336, 8.525], [6.412, 3.21, 11.74], [6.863, 6.361, 8.975], [8.716, 1.126, 11.842], [8.092, 10.269, 7.921], [0.619, 5.64, 5.98], [4.94, 8.03, 9.815], [3.835, 1.949, 5.354], [0.667, 4.243, 6.81], [4.625, 6.351, 7.699], [8.202, 0.136, 6.326], [4.425, 3.103, 7.596], [7.179, 9.641, 5.514], [0.771, 4.534, 8.409], [8.822, 2.155, 8.555], [4.677, 1.736, 8.434], [6.646, 3.958, 10.293], [8.435, 2.931, 7.188], [2.415, 8.821, 9.691], [5.954, 4.362, 12.773], [4.763, 4.758, 13.807], [3.872, 1.404, 11.19], [1.352, 7.004, 6.44], [7.817, 1.752, 6.203], [5.42, 7.312, 5.353], [9.778, 3.491, 6.488], [10.293, 8.369, 9.951], [3.579, 0.453, 5.997], [5.504, 8.611, 15.612], [2.006, 3.444, 6.378], [3.748, 8.792, 10.608], [9.753, 10.49, 5.846], [1.272, 7.04, 8.074], [3.487, 7.995, 11.998], [5.799, 8.831, 5.919], [4.136, 10.304, 11.079], [2.869, 7.014, 5.892], [0.911, 3.019, 13.523], [7.788, 0.97, 8.969], [6.238, 1.427, 8.758], [0.658, 9.84, 6.342], [4.776, 6.379, 14.084], [2.009, 0.063, 5.788], [0.632, 6.124, 10.71], [0.725, 9.852, 7.951], [7.788, 2.441, 12.183], [8.075, 0.522, 10.469], [3.978, 0.544, 7.575], [3.627, 3.347, 6.2], [10.383, 7.441, 11.315], [10.295, 1.48, 11.648], [5.976, 8.555, 7.512], [4.214, 4.76, 5.601], [7.401, 4.099, 7.711], [3.26, 4.484, 13.354], [8.812, 10.452, 12.922], [3.757, 1.987, 9.707], [8.953, 9.231, 16.17], [0.161, 4.786, 9.899], [4.758, 9.948, 16.067], [3.268, 2.242, 14.878], [1.038, 8.51, 8.905], [9.139, 7.042, 12.254], [4.566, 9.791, 5.436], [4.319, 6.324, 6.096], [9.03, 4.908, 9.705], [0.777, 3.627, 10.835], [6.842, 4.42, 22.115], [9.43, 2.667, 23.214], [4.18, 9.669, 23.207], [2.571, 4.42, 18.202], [9.432, 9.666, 23.211], [8.283, 0.92, 23.639], [5.433, 6.168, 21.631], [2.712, 6.169, 21.826], [1.596, 4.42, 22.118], [5.134, 6.16, 19.505], [4.105, 8.014, 19.589], [10.319, 2.55, 19.522], [9.429, 6.165, 23.213], [5.474, 4.422, 23.59], [6.551, 7.825, 19.994], [1.4, 4.614, 19.939], [0.223, 7.922, 23.58], [1.635, 9.62, 18.31], [9.272, 0.714, 19.272], [1.596, 7.92, 22.11], [1.215, 0.921, 19.988], [8.282, 4.42, 23.642], [6.874, 9.674, 18.246], [0.223, 4.415, 23.588], [9.314, 4.349, 19.909], [1.309, 2.768, 18.248], [2.659, 7.897, 18.144], [2.413, 1.02, 18.207], [6.585, 1.054, 19.915], [6.845, 7.915, 22.112], [3.617, 10.032, 14.897], [2.709, 2.672, 21.83], [8.986, 2.795, 17.92], [6.486, 2.821, 17.898], [4.069, 0.906, 19.54], [0.185, 2.662, 21.632], [5.183, 2.645, 19.476], [7.964, 6.166, 21.82], [9.322, 7.912, 19.909], [5.43, 2.678, 21.631], [6.846, 0.92, 22.112], [2.709, 9.67, 21.819], [0.035, 9.572, 19.493], [5.472, 0.921, 23.579], [7.72, 1.087, 17.94], [5.295, 9.723, 19.488], [8.283, 7.912, 23.639], [6.564, 4.432, 19.991], [7.958, 2.671, 21.825], [3.033, 7.923, 23.637], [6.544, 6.126, 17.976], [4.18, 2.671, 23.216], [1.378, 7.752, 19.91], [1.594, 0.919, 22.112], [1.661, 0.876, 16.459], [3.032, 0.918, 23.638], [1.207, 6.188, 17.828], [0.182, 9.671, 21.626], [5.473, 7.92, 23.583], [7.927, 7.804, 18.446], [7.891, 4.414, 18.468], [3.032, 4.423, 23.647], [4.181, 6.17, 23.216], [10.483, 6.132, 19.555], [5.432, 9.665, 21.624], [7.834, 8.069, 16.402], [1.318, 10.282, 13.876], [4.051, 4.346, 19.675], [0.188, 6.165, 21.633], [9.682, 8.95, 17.632], [0.223, 0.915, 23.586], [7.956, 9.667, 21.83], [2.392, 7.603, 16.023], [6.301, 6.625, 15.6], [10.298, 9.673, 13.354], [2.31, 0.74, 14.902], [8.469, 0.263, 16.252], [4.076, 9.645, 17.565], [9.037, 6.058, 18.071], [2.668, 8.103, 13.869], [1.335, 6.142, 16.02], [2.23, 3.647, 14.472], [0.477, 6.374, 14.554], [5.206, 4.071, 15.273], [2.073, 4.54, 16.024], [9.621, 8.7, 14.751], [3.798, 6.122, 17.929], [3.829, 2.737, 17.639], [7.997, 6.108, 14.649], [4.646, 2.539, 16.008], [9.406, 6.896, 13.995], [5.445, 0.931, 16.193], [2.459, 1.756, 11.889]]}, "structure_after_r2SCAN": {"cell_angstrom": [10.5, 10.5, 29.0], "elements": "Si O Si O O Si Si O Si O O O O Si O Si O O O O Si O Si O O Si Si Si O O O O Si O O Si O O O Si O O O Si O Si O O O O O O O Si Si O O O O O O O Si Si Si O Si O O Si O O Hf Hf Hf Hf Hf O O O Hf Hf O Hf Hf O O O O O O Hf O O O O O O Hf Hf O Hf O O O O O O Hf O O O Hf O Hf O Hf Hf O O O O O Hf O Hf O O O O O Hf Hf O Hf Hf O O O O O O O O O Ce Al Al O O O Ce Al Al O O O O O O O Al Al O O", "tags": "111100101001000000000101111000010101001010100010101100110001111111110011222122222111221121121212111112121112121222121121221212121221122121112122111111111111111111111", "positions_angstrom": [[7.464, 4.843, 9.188], [5.181, 2.076, 11.799], [0.95, 2.446, 11.948], [0.65, 8.313, 12.363], [0.617, 8.298, 5.845], [5.634, 7.336, 8.525], [6.386, 3.186, 11.714], [6.863, 6.361, 8.975], [8.673, 1.103, 11.832], [8.092, 10.269, 7.921], [0.619, 5.64, 5.98], [4.938, 8.034, 9.809], [3.835, 1.949, 5.354], [0.667, 4.243, 6.81], [4.625, 6.351, 7.699], [8.202, 0.136, 6.326], [4.425, 3.103, 7.596], [7.179, 9.641, 5.514], [0.771, 4.534, 8.409], [8.822, 2.155, 8.555], [4.677, 1.736, 8.434], [6.633, 3.932, 10.273], [8.435, 2.931, 7.188], [2.396, 8.816, 9.696], [5.9, 4.352, 12.724], [4.672, 4.671, 13.736], [3.85, 1.376, 11.181], [1.352, 7.004, 6.44], [7.817, 1.752, 6.203], [5.42, 7.312, 5.353], [9.778, 3.491, 6.488], [10.269, 8.339, 9.912], [3.579, 0.453, 5.997], [5.471, 8.526, 15.493], [2.006, 3.444, 6.378], [3.736, 8.778, 10.594], [9.753, 10.49, 5.846], [1.272, 7.04, 8.074], [3.467, 7.94, 11.963], [5.799, 8.831, 5.919], [4.118, 10.275, 11.096], [2.869, 7.014, 5.892], [0.84, 2.903, 13.493], [7.788, 0.97, 8.969], [6.238, 1.427, 8.758], [0.658, 9.84, 6.342], [4.629, 6.284, 14.047], [2.009, 0.063, 5.788], [0.627, 6.086, 10.699], [0.725, 9.852, 7.951], [7.759, 2.424, 12.182], [8.029, 0.499, 10.469], [3.978, 0.544, 7.575], [3.627, 3.347, 6.2], [10.34, 7.392, 11.251], [10.251, 1.418, 11.585], [5.976, 8.555, 7.512], [4.214, 4.76, 5.601], [7.401, 4.099, 7.711], [3.194, 4.344, 13.253], [8.767, 10.426, 12.914], [3.748, 1.965, 9.704], [8.894, 9.108, 16.076], [0.143, 4.753, 9.888], [4.698, 9.834, 15.966], [3.22, 2.131, 14.809], [1.031, 8.504, 8.888], [9.078, 7.009, 12.172], [4.566, 9.791, 5.436], [4.319, 6.324, 6.096], [9.015, 4.897, 9.705], [0.735, 3.588, 10.828], [6.741, 4.286, 22.003], [9.329, 2.533, 23.101], [4.078, 9.535, 23.094], [2.487, 4.292, 18.107], [9.331, 9.532, 23.099], [8.182, 0.786, 23.527], [5.332, 6.034, 21.518], [2.61, 6.035, 21.714], [1.495, 4.286, 22.005], [5.051, 6.03, 19.392], [4.022, 7.893, 19.482], [10.232, 2.421, 19.407], [9.328, 6.031, 23.101], [5.372, 4.288, 23.478], [6.464, 7.686, 19.881], [1.305, 4.484, 19.83], [0.122, 7.788, 23.467], [1.569, 9.497, 18.219], [9.192, 0.578, 19.15], [1.495, 7.786, 21.998], [1.122, 0.796, 19.878], [8.18, 4.286, 23.529], [6.8, 9.543, 18.15], [0.121, 4.281, 23.475], [9.22, 4.221, 19.794], [1.225, 2.641, 18.142], [2.575, 7.773, 18.056], [2.329, 0.895, 18.105], [6.504, 0.935, 19.795], [6.744, 7.781, 21.999], [3.538, 9.916, 14.808], [2.608, 2.538, 21.717], [8.898, 2.664, 17.819], [6.392, 2.7, 17.767], [3.99, 0.777, 19.433], [0.083, 2.528, 21.519], [5.101, 2.516, 19.363], [7.862, 6.032, 21.707], [9.234, 7.787, 19.799], [5.329, 2.544, 21.518], [6.745, 0.786, 21.999], [2.608, 9.536, 21.706], [-0.046, 9.445, 19.384], [5.371, 0.787, 23.466], [7.641, 0.965, 17.821], [5.211, 9.595, 19.375], [8.182, 7.778, 23.527], [6.478, 4.3, 19.871], [7.857, 2.537, 21.713], [2.931, 7.789, 23.524], [6.446, 6.012, 17.853], [4.078, 2.537, 23.104], [1.291, 7.616, 19.8], [1.492, 0.785, 22.0], [1.587, 0.747, 16.357], [2.931, 0.784, 23.525], [1.114, 6.062, 17.714], [0.08, 9.537, 21.514], [5.372, 7.786, 23.47], [7.844, 7.677, 18.343], [7.812, 4.284, 18.352], [2.931, 4.289, 23.534], [4.08, 6.036, 23.103], [10.39, 6.004, 19.443], [5.331, 9.531, 21.511], [7.776, 7.947, 16.296], [1.27, 10.192, 13.786], [3.962, 4.21, 19.571], [0.087, 6.031, 21.52], [9.624, 8.814, 17.527], [0.122, 0.781, 23.473], [7.854, 9.533, 21.717], [2.329, 7.479, 15.934], [6.237, 6.529, 15.488], [10.235, 9.604, 13.292], [2.253, 0.65, 14.809], [8.402, 0.133, 16.151], [4.012, 9.518, 17.454], [8.948, 5.93, 17.96], [2.577, 8.043, 13.794], [1.273, 6.021, 15.921], [2.181, 3.527, 14.396], [0.422, 6.264, 14.456], [5.124, 3.976, 15.193], [2.02, 4.428, 15.929], [9.58, 8.588, 14.664], [3.702, 5.994, 17.844], [3.748, 2.609, 17.54], [7.943, 6.007, 14.532], [4.601, 2.434, 15.936], [9.354, 6.803, 13.904], [5.38, 0.815, 16.102], [2.417, 1.698, 11.856]]}, "run_times": ["melt and quench of 2 cells with the learned potential PET-MAD, 64 runs (165 atoms): 2,062 to 5,563 s each on 4 vCPUs (AMD EPYC, Intel Xeon).", "r²SCAN relaxation, 128 runs (165 atoms): 349 to 7,947 s each on 16 vCPUs (AMD EPYC, Intel Xeon).", "HSE06 single point, 4 runs (165 atoms): 695 to 924 s each on 16 vCPUs (AMD EPYC)."]}